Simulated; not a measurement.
{"material": "amorphous Al₈₂Ti₁₃Ta₅ oxide", "nominal_atomic_percent": {"Al": 31.36, "O": 61.76, "Ta": 1.91, "Ti": 4.97}, "how_its_cells_were_made": "The learned potential PET-MAD-S 1.6 cooled 6 melts of about 102 atoms (starting temperature 2900 to 3200 K) at 65 to 71 K/ps, with its pressure corrected to DFT's, to 45% of their starting temperature, and then to 300 K in a few ps. VASP, in r²SCAN+rVV10 without spin, then relaxed each glass's atoms and volume at 0 K. Springs kept the hot anions from pairing. So fast a quench leaves more disorder than a real glass has, and the composition may really crystallise or unmix.", "cell": "Number 5 of 6. One cell's values scatter about the glass's.", "atoms_in_the_cell": {"Al": 32, "O": 63, "Ta": 2, "Ti": 5}, "structure": {"method": "A learned potential's quench, last relaxed in r²SCAN+rVV10 by our DFT code.", "cubic_cell_side_angstrom": 10.438, "positions_angstrom": {"Al": [[4.73, 0.67, 0.86], [7.93, 5.43, 9.64], [3.08, 1.46, 6.51], [8.36, 8.26, 1.83], [10.34, 8.54, 6.0], [10.22, 3.67, 1.55], [3.13, 0.06, 3.3], [6.13, 9.07, 6.07], [4.71, 6.48, 7.12], [4.44, 3.38, 7.89], [10.39, 0.78, 7.2], [5.28, 8.28, 1.94], [9.59, 5.75, 3.35], [1.57, 1.49, 1.35], [3.09, 6.16, 1.59], [2.19, 4.04, 9.84], [1.45, 6.87, 7.73], [1.23, 3.52, 6.59], [6.5, 1.08, 7.28], [3.12, 8.35, 5.54], [3.58, 7.1, 9.66], [7.36, 2.45, 10.28], [3.03, 2.71, 3.97], [9.54, 5.43, 6.62], [0.3, 6.82, 0.66], [8.9, 3.11, 4.7], [9.5, 0.31, 9.71], [8.98, 1.0, 2.21], [4.88, 5.32, 3.34], [9.24, 7.56, 8.92], [5.15, 3.79, 0.44], [9.75, 3.37, 8.85]], "O": [[1.21, 1.66, 6.45], [9.19, 4.0, 3.22], [0.64, 0.59, 0.04], [6.68, 4.3, 10.17], [3.51, 6.6, 5.64], [6.26, 5.11, 4.46], [10.07, 8.38, 1.46], [2.64, 8.85, 3.96], [4.61, 9.98, 2.3], [8.75, 1.48, 3.97], [1.8, 3.8, 4.7], [2.99, 3.26, 6.93], [9.45, 10.11, 6.25], [8.28, 6.89, 2.94], [9.06, 3.53, 0.05], [6.81, 8.28, 0.97], [10.42, 1.97, 2.14], [1.59, 8.23, 6.5], [9.49, 1.66, 8.43], [2.66, 8.58, 9.58], [6.92, 0.39, 5.66], [5.29, 4.74, 7.13], [1.01, 3.69, 8.54], [5.43, 9.99, 10.14], [9.66, 7.31, 7.11], [10.14, 8.92, 4.28], [0.55, 7.1, 9.26], [0.65, 6.52, 4.1], [6.52, 9.72, 7.75], [1.43, 3.25, 0.73], [8.36, 1.07, 0.53], [5.07, 2.08, 6.79], [8.59, 9.2, 9.44], [2.98, 1.84, 2.49], [0.47, 9.98, 8.33], [6.11, 7.21, 6.21], [5.75, 2.16, 0.84], [3.15, 0.51, 7.95], [1.76, 7.37, 1.69], [6.88, 2.02, 8.67], [3.11, 5.73, 3.3], [4.6, 4.85, 1.66], [4.43, 9.31, 6.01], [8.29, 9.88, 2.68], [3.23, 1.13, 4.8], [7.49, 6.99, 8.77], [7.32, 8.65, 4.75], [8.89, 4.81, 8.2], [3.07, 0.9, 0.24], [1.0, 5.48, 6.61], [2.55, 5.67, 10.42], [7.39, 3.05, 5.62], [1.56, 10.27, 2.35], [5.11, 7.48, 8.75], [8.69, 5.84, 5.12], [3.94, 3.56, 9.56], [9.0, 6.54, 0.08], [5.54, 7.1, 3.25], [4.51, 3.6, 4.18], [9.9, 3.62, 6.09], [4.23, 7.36, 0.89], [0.09, 5.41, 1.77], [3.11, 6.36, 8.08]], "Ta": [[6.52, 8.67, 9.37], [2.14, 10.28, 9.33]], "Ti": [[8.38, 10.19, 4.63], [2.04, 5.66, 4.79], [5.79, 3.69, 5.57], [7.11, 6.79, 4.55], [0.99, 8.62, 2.86]]}}, "density": {"method": "The volume that VASP's r²SCAN+rVV10 gave after the learned potential's quench.", "known_error": "It was 4% from the measured density (root mean square) in 45 oxide glasses and dense films.", "g_per_cm3": 3.61}, "thermal_conductivity": {"method": "Calculated by the harmonic theory of Allen and Feldman, in r²SCAN+rVV10 without spin, by our plane-wave PAW DFT code. That relaxed the cell's atoms again at its volume, to 0.003 eV/Å, and found its force constants by perturbation theory, at 500 eV and Γ. They were interpolated to 4×4×4 wavevectors, with the long-ranged forces of the Born charges. A mode's diffusivity sums its couplings to the others by the heat flux, and we gave that sum's delta function a Gaussian's standard deviation of 1.4 meV, which is four spacings of the lower half of the modes. The modes have Bose–Einstein statistics, and the structure is frozen at every temperature. Anharmonicity, the long free paths of sound waves, any electrons' heat and a film's interfaces are left out.", "known_error": "It usually reads low, and it failed its check on films. For about 55 bulk oxide glasses at room temperature, it gave a median 0.8 of the measured value, and 0.65 to 1.1 for eight in ten. About a quarter of those were measured as diffusivities, which we multiplied by our own heat capacities. For 19 oxide and nitride films the median was 0.8 too, but that range was 0.5 to 1.6, and it predicted the changes between one laboratory's films no better than assuming none. In–Zn and In–Ga–Zn oxides read 0.45 to 0.75, and no oxide of Hf or Zr could be checked. Other temperatures are nearly unchecked, and the cold values can be much lower still, as Si₃N₄'s was at 100 K.", "at_300_k_w_per_m_k": 1.34, "along_x_y_and_z_at_300_k_w_per_m_k": [1.25, 1.36, 1.42], "by_temperature_w_per_m_k": {"100 K": 0.505, "150 K": 0.803, "200 K": 1.04, "250 K": 1.21, "300 K": 1.34, "400 K": 1.51, "500 K": 1.61, "600 K": 1.67}}, "dielectric_response": {"method": "Perturbation theory in r²SCAN+rVV10 by our DFT code, on a shifted 2×2×2 mesh, with the ions' part from the harmonic modes at Γ. One soft mode can dominate that part in a cell.", "known_error": "These weren't themselves checked against measurements. In 356 oxide cells both constants were a median 2% above those of a method in VASP, whose static constant erred by about 25% against measured oxides. That one was 1.6 to 1.8 times too high for five of nine films with much La or Zr, and only 0.4 to 0.6 of the four highest measured constants, those of Nb₂O₅, SrTa₂O₆, LaLuO₃ and a bismuth borate.", "electronic_dielectric_constant": 3.23, "static_dielectric_constant": 10.8, "mean_born_charges_e": {"Al": 2.9, "O": -1.98, "Ta": 5.03, "Ti": 4.41}}, "run_times": ["r²SCAN+rVV10 relaxation, perturbation theory with a field and Allen–Feldman sums in our DFT code (102 atoms): 380 s on 16 vCPUs (AMD EPYC)."]}